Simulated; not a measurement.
{"formula": "Cs2CaMnBr6", "space_group": "P-3m1", "property": "magnetocrystalline anisotropy and orbital moments", "method": {"name": "r²SCAN with spin–orbit coupling, in the projected form, by second variation", "program": "dft", "known_error": "On insulators with first-row d³ or high-spin d⁵ ions in our tests, it missed the measured anisotropy by up to 0.35 meV per magnetic atom. On eight of those in the DFT code, second variation missed by up to 0.13 meV, which was half of that crystal's measured value, and gave the wrong sign for one with a tiny anisotropy. r²SCAN has no unique form for spins that can tilt. On 60 random magnets with small cells, in the DFT code but with older PAW data and coarser k-meshes, the spin–orbit part in its multicollinear form, which we trust less, differed from the projected form's by a median of 21%, and had the other sign for 6. In the projected form, second variation came within 10% of self-consistent runs for 56 of the 58 of those that had both."}, "notes": ["These values belong to the calculated collinear order, which may well not be the real one, and another order would have others.", "Spin–orbit coupling is added to the collinear state by second variation. In r²SCAN the spin moments within atomic spheres are Mn ±4.51 μB. This calculation leaves out the U, so its moments and gap differ from the ground state's. Without spin–orbit coupling, and on a rough k-mesh, the gap is about 3.1 eV.", "The anisotropy is for 0 K, and includes the dipolar energy. We haven't tested the orbital moments against measurements.", "The remaining notes are on the crystal's structure and ground state.", "In our tests on five chlorides and bromides, the gap in r²SCAN with a U was up to 1.5 eV too narrow.", "r²SCAN+U+rVV10 can choose the wrong magnetic order, or give one to a crystal that really has none."], "caution": "Some of these results are doubtful; see the notes after them.", "values": {"anisotropy_constant_MJ_per_m3": 0.0043, "anisotropy_energy_meV_per_magnetic_atom": 0.0091, "easy_axis": "a", "hard_axis": "[−0.01 −0.02 1]", "direction_is_clear_of_the_known_error": false, "orbital_moments_μB": {"spins along a": {"Mn": 0.013}, "spins along [0.50 1 0.02]": {"Mn": 0.013}}}, "structure": {"cell": {"a": 7.641, "c": 6.744}, "sites": [["Cs", "2d", "1/3", "2/3", 0.262], ["Ca", "1a", 0, 0, 0], ["Mn", "1b", 0, 0, 0.5], ["Br", "6i", 0.1665, 0.8335, 0.7337]], "relaxed_in": "r²SCAN+U+rVV10 (U = 1.7 eV on Mn)", "starting_structure": "a calculated one from the Alexandria database"}, "ground_state": {"method": "r²SCAN+U+rVV10", "program": "dft", "energy_above_hull_meV_per_atom": 16, "magnetic_order": "antiferromagnetic"}, "notes_on_the_results": {"notes": ["In the calculated order, spins are opposed in all of the Mn–Mn pairs at 6.74 Å and in 2/3 at 7.64 Å. The real crystal's pattern can be another.", "The easiest direction comes out as a. Spins along [0.50 1 0.02] cost 0.0091 meV per magnetic atom more, and along [−0.01 −0.02 1], the hardest, 0.0272. The barrier between the first two is K = 0.0043 MJ/m³. K is less than semilocal functionals usually miss by in an insulator, so which direction is easier isn't settled. The order has less symmetry than the crystal, and this is for the domain whose spins are reversed by the shortest step along [110] and kept by that along a.", "In meV per magnetic atom, the energy along [0.50 1 0.02] less that along a is made of −0.0005 from spin–orbit coupling in second variation and +0.0097 from the dipolar fields between the atoms (without a sample's shape). Half the change in each element's spin–orbit energy is Cs +0.0000, Ca +0.0000, Mn +0.0001, Br −0.0006. That splits what two elements cause together equally between them, and would add up to the first part if second order were exact.", "Orbital moments are means over a site's atoms, projected on orthogonalised (Löwdin) atomic orbitals, in second variation, and positive where parallel to the atom's spin.", "The dipolar part is summed over the spin density of the run without spin–orbit coupling. It leaves out each atom's field on itself, taking an atom to be all the points that lie nearest to it.", "In its projected form, r²SCAN sees the spin density only along the direction that is being tested, so a tilt of the spins away from that direction has no exchange field.", "The finest k-mesh has 144 points, with a smearing of 0.05 eV. The directions are compared by their free energies at that smearing. The PAW data and the cutoff, of 528 eV, are the defaults of the DFT code."]}, "run_times": {"this_property": ["r²SCAN single point (20 atoms, 18 k-points, spin-polarised): 16 s on 8 vCPUs (Intel Xeon).", "NumPy and SciPy, dipolar sum over the spin density: 14 s on 8 vCPUs (Intel Xeon).", "r²SCAN single point with force-theorem magnetic anisotropy, continued from the converged state, 2 runs (20 atoms, 18 k-points, spin-polarised): 59 s and 2.9 min (144-point k-mesh for the non-self-consistent bands) on 8 vCPUs (Intel Xeon).", "Together these used 35 vCPU-minutes."]}}